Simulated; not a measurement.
{"series": "Capture at the levels of La_Hf in hafnon, HfSiO₄", "what_changes": "the charge", "about": "These values are gathered from the members' own records, and the series may have further members that aren't given here. A pair of members is compared in the methods that have both. The methods disagree on it if two put it in opposite orders, each by more than any stated margin, and it's otherwise too close to tell if one is within that margin. Signs are counted likewise. A percentage is null where the mean size is within the margin. Agreement between methods doesn't show that they're right.", "quantities": [{"quantity": "the level above the valence band, in eV", "methods_and_checks": ["DFT, in supercells of 120 to 224 sites, with the screened hybrid HSE06, r²SCAN with 1/ε∞ of exact exchange (DD-r²SCAN), the middle-range hybrid HISS and plain r²SCAN. Each has its own band edges and its own curves, along the line between the two charges' minima. A small v is a vacancy. HSE06's levels passed their lab check, missing 55 measured ones, mostly in Si, Ge and GaN, by 0.13 eV on average (10% of the gap), while HISS's and r²SCAN's failed it. HSE06's differences within a host missed by 0.14 eV, nearly their own mean size, its only three in oxides were about 0.4 eV too shallow, and no gate oxide or silicon nitride was checked."], "members": [{"member": "(+1/0)", "note": "Its own record has further notes. It's outside the gap in r²SCAN.", "HSE06": 0.34, "DD-r²SCAN": 1.02}, {"member": "(0/-1)", "HSE06": 0.53, "DD-r²SCAN": 1.21}], "agreement": {"margin": 0.03, "all methods": {"on_each_member's_sign": {"agree": 2, "disagree": 0}, "on_each_pair's_order": {"disagree": 0}}, "DD-r²SCAN against HSE06": {"on_each_member's_sign": {"agree": 2, "disagree": 0}, "on_each_pair's_order": {"disagree": 0}, "mean_difference": 0.68, "mean_absolute_difference_as_percent_of_the_mean_size": 156.3, "mean_absolute_difference_in_changes_between_members_as_percent_of_their_mean_size": 0.0}}}, {"quantity": "the mean of the two charges' relaxation energies, in eV", "methods_and_checks": ["DFT, in supercells of 120 to 224 sites, with the screened hybrid HSE06, r²SCAN with 1/ε∞ of exact exchange (DD-r²SCAN), the middle-range hybrid HISS and plain r²SCAN. Each has its own band edges and its own curves, along the line between the two charges' minima. A small v is a vacancy. These missed their lab check: 20 in HSE06, mostly in GaN, were too large by 0.17 eV on average (53% of their mean), as an offset and not a factor, though changes within a host were good to 28%."], "members": [{"member": "(+1/0)", "note": "Its own record has further notes. HSE06's rests on an extended curve.", "HSE06": 1.38}, {"member": "(0/-1)", "note": "HSE06's rests on an extended curve."}]}, {"quantity": "the classical barrier to capturing a hole, in eV, where the level is in the gap and the curves give one under 2.5", "methods_and_checks": ["DFT, in supercells of 120 to 224 sites, with the screened hybrid HSE06, r²SCAN with 1/ε∞ of exact exchange (DD-r²SCAN), the middle-range hybrid HISS and plain r²SCAN. Each has its own band edges and its own curves, along the line between the two charges' minima. A small v is a vacancy. These missed their lab check: half of 16 in HSE06 were 0.12 to 2.3 eV where the measured activation energy is under 0.09, so a high one doesn't show that the real capture is slow."], "members": [{"member": "(+1/0)", "note": "Its own record has further notes. HSE06's, DD-r²SCAN's and HISS's rest on an extended curve.", "DD-r²SCAN": 0.04}, {"member": "(0/-1)", "note": "HSE06's, DD-r²SCAN's and HISS's rest on an extended curve.", "DD-r²SCAN": 0.01}]}]}